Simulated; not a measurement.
{"material": "amorphous Ge₃₈As₁₅Se₂₄Te₂₃", "family": "selector and phase-change alloys", "design": {"base": "Ge", "second": "As", "second_percent": 15, "third": "Se", "third_percent": 24, "fourth": "Te", "fourth_percent": 23}, "nominal_atomic_percent": {"As": 15.0, "Ge": 38.0, "Se": 24.0, "Te": 23.0}, "method": "One cell of this glass, which learned potentials quenched from the melt and DFT then relaxed. One cell's values scatter about the glass's. The melts were cooled under a load, which was chosen to bring six trial glasses near their measured densities. So fast a quench leaves more disorder than a real glass has, and the composition may really crystallise or unmix. VASP then calculated the cells in r²SCAN+rVV10 at one k-point, without spin. A cell counts as relaxed if no force is over 0.15 eV/Å. A learned potential proposes how the ions follow a strain or a field, and directions in which it slides are pinned. That can leave one cell's modulus a fifth too high. The moduli are Voigt's averages, an upper bound. Neighbours are counted within 0.4 Å of the sum of their covalent radii but not across four-membered rings, and their means are over the atoms. The mean bond length averages each kind of bond's median. The formation energy is from the elements' crystals and molecules, whose runs had their own cutoff and k-meshes, with no correction. The electrons' responses are plain r²SCAN's. The spectrum is of independent electrons on a finer mesh, with the empty bands raised by HSE06's shift. Tauc's line is fitted where α is 100,000 to 400,000 per cm. The index is at 1550 nm, from that spectrum alone. The index leaves out the defects' absorption, below the Tauc gap or under 0.25 eV in r²SCAN. A nearly gapless cell's index can be a fifth from the others'.", "check_against_measurements": {"summary": "Against measurements on chalcogenide films and glasses, this method's mean error, and its root-mean-square error in a change, were: density 3% low and 4% (32 cases, and 1 with no value); Young's modulus 14% low and 20% (32 cases); index 7% high and 11% (18 cases); dielectric constant κ 4% high and 24% (8 cases, and 2 with no value); Tauc gap 22% low and 29% (27 cases). Over amorphous materials of all sorts, they were 1% high and 2% for 50 bond lengths, and 1% high and 13% for 53 coordination numbers. Between like materials the Tauc gap did no better than predicting no change. There were too few cases to judge dielectric constant κ. No formation energy or thermal conductivity was compared.", "properties": {"density": {"bar": "met", "least_change_taken_as_resolved": "10%"}, "Young's modulus": {"bar": "missed, with an error in a change of 20%, against a bar of 13% and 44% for predicting no change", "least_change_taken_as_resolved": "22%"}, "refractive index": {"bar": "missed, with an error in a change of 11%, against a bar of 3.5% and 22% for predicting no change", "least_change_taken_as_resolved": "13%"}, "mean bond length": {"bar": "missed, with an error in a change of 2.7% among films, against a bar of 2% and 22% for predicting no change", "least_change_taken_as_resolved": "4%"}, "mean coordination number": {"bar": "missed, with an error in a change of 13% (15% among films), against a bar of 10% and 69% for predicting no change", "least_change_taken_as_resolved": "17%"}}, "failed": {"Tauc gap, between like materials": "an error in a change of 29%, against a bar of 9% and 24% for predicting no change"}}, "atoms_in_the_cell": {"As": 16, "Ge": 39, "Se": 24, "Te": 23}, "density_g_per_cm3": 4.987, "youngs_modulus_gpa": 27.784, "mean_coordination": 2.922, "mean_bond_length_angstrom": 2.548, "formation_energy_ev_per_atom": -0.01, "static_dielectric_constant": 20.386, "refractive_index": 4.005, "tauc_gap_ev": 0.574, "bulk_modulus_gpa": 21.945, "shear_modulus_gpa": 10.778, "electronic_dielectric_constant": 12.843, "hse06_gap_between_levels_at_gamma_ev": 0.898, "failures": [], "structure_from_the_learned_potential": {"cubic_cell_side_angstrom": 14.302, "positions_angstrom": {"As": [[2.45, 12.705, 3.489], [2.05, 9.097, 2.172], [4.498, 2.966, 7.491], [3.449, 11.125, 1.845], [9.731, 12.686, 4.42], [1.793, 8.754, 4.593], [13.651, 14.185, 9.826], [4.646, 3.92, 9.793], [8.825, 8.265, 13.954], [11.364, 0.082, 5.14], [11.519, 1.186, 10.351], [2.069, 13.756, 12.901], [6.646, 11.692, 1.081], [6.29, 1.184, 9.79], [12.964, 11.818, 10.177], [12.048, 0.364, 1.305]], "Ge": [[13.215, 4.469, 0.024], [3.275, 5.944, 9.374], [12.367, 2.667, 3.877], [4.299, 14.071, 9.261], [3.003, 4.753, 6.593], [1.661, 11.926, 0.283], [9.539, 0.25, 12.803], [8.011, 13.933, 8.935], [7.216, 1.313, 12.173], [7.63, 14.045, 4.448], [12.631, 7.584, 6.404], [12.918, 8.147, 14.02], [3.157, 2.736, 13.719], [12.879, 4.402, 6.87], [0.549, 6.308, 11.291], [4.044, 7.597, 2.27], [2.083, 11.069, 5.362], [8.448, 10.159, 10.873], [10.149, 0.78, 8.358], [13.399, 10.731, 7.979], [9.948, 1.859, 6.18], [6.557, 4.191, 0.202], [12.594, 11.09, 4.507], [14.04, 0.113, 12.257], [10.104, 4.792, 10.451], [4.559, 5.054, 3.261], [0.621, 10.282, 10.961], [10.477, 5.295, 2.0], [10.356, 12.902, 2.037], [6.314, 6.357, 7.208], [8.453, 8.133, 9.329], [5.065, 12.688, 7.26], [9.62, 9.198, 1.817], [6.761, 9.669, 13.973], [7.269, 7.429, 4.177], [6.061, 2.107, 1.407], [8.508, 13.244, 0.473], [14.296, 2.366, 13.328], [6.746, 5.033, 9.257]], "Se": [[7.628, 3.698, 12.446], [11.421, 10.753, 1.619], [8.514, 3.518, 8.907], [0.769, 10.077, 13.437], [3.62, 10.772, 7.19], [7.099, 6.795, 10.797], [7.346, 12.041, 7.613], [7.618, 1.647, 5.838], [4.511, 2.474, 3.07], [10.015, 9.92, 12.651], [10.497, 7.524, 3.226], [0.092, 12.17, 6.233], [11.426, 13.34, 7.339], [13.917, 2.493, 5.801], [4.835, 8.332, 0.047], [7.245, 8.55, 7.249], [1.31, 5.051, 8.268], [3.974, 6.961, 7.226], [1.784, 2.974, 11.796], [5.015, 8.493, 4.26], [7.936, 0.775, 2.184], [2.333, 4.837, 4.379], [6.245, 10.34, 11.737], [6.542, 5.154, 5.18]], "Te": [[11.083, 5.906, 13.673], [7.683, 6.02, 1.657], [5.05, 0.725, 13.694], [2.553, 1.323, 8.11], [12.251, 12.997, 13.474], [10.584, 6.827, 8.746], [5.111, 13.506, 4.749], [2.954, 12.339, 10.8], [0.754, 6.354, 14.017], [10.542, 4.226, 5.363], [10.529, 2.219, 0.27], [13.007, 8.331, 11.3], [11.192, 9.939, 6.797], [9.403, 12.585, 10.675], [0.372, 8.48, 7.959], [0.045, 12.456, 2.351], [4.205, 5.092, 13.965], [2.848, 7.734, 11.102], [13.55, 8.593, 3.966], [7.694, 10.393, 3.102], [13.437, 4.809, 2.617], [12.437, 3.559, 9.595], [1.46, 1.793, 1.144]]}}, "structure_relaxed_by_dft": {"cubic_cell_side_angstrom": 14.343, "positions_angstrom": {"As": [[2.496, 12.725, 3.506], [2.027, 9.125, 2.181], [4.62, 3.001, 7.463], [3.493, 11.1, 1.903], [9.549, 12.809, 4.526], [1.795, 8.78, 4.622], [13.593, 14.211, 9.948], [4.745, 3.866, 9.822], [8.824, 8.434, 14.096], [11.313, 0.1, 5.071], [11.485, 1.242, 10.411], [2.06, 13.746, 12.882], [6.589, 11.785, 1.092], [6.336, 1.148, 9.793], [12.95, 11.805, 10.29], [12.019, 0.391, 1.494]], "Ge": [[13.134, 4.45, 14.276], [3.337, 5.917, 9.455], [12.288, 2.624, 3.732], [4.335, 14.079, 9.303], [3.083, 4.783, 6.602], [1.72, 11.926, 0.27], [9.668, 0.194, 12.863], [8.088, 13.963, 8.962], [7.281, 1.202, 12.173], [7.546, 14.237, 4.388], [12.63, 7.63, 6.454], [12.821, 8.111, 14.059], [3.163, 2.792, 13.543], [13.272, 4.11, 6.646], [0.402, 6.345, 11.17], [3.909, 7.507, 1.97], [2.131, 11.103, 5.386], [8.645, 10.242, 11.045], [10.213, 0.775, 8.341], [13.416, 10.763, 8.037], [9.984, 1.924, 6.178], [6.548, 4.103, 0.151], [12.658, 11.191, 4.543], [14.038, 0.066, 12.374], [10.321, 4.768, 10.407], [4.502, 5.323, 3.332], [0.599, 10.286, 11.099], [10.33, 5.304, 2.018], [10.266, 12.977, 2.164], [6.562, 6.434, 7.463], [8.613, 8.133, 9.625], [5.105, 12.746, 7.285], [9.487, 9.254, 2.002], [6.721, 9.776, 14.01], [7.319, 7.281, 4.162], [5.894, 2.064, 1.359], [8.526, 13.209, 0.46], [14.275, 2.365, 13.331], [6.866, 5.034, 9.47]], "Se": [[7.874, 3.547, 12.597], [11.34, 10.793, 1.934], [8.594, 3.469, 9.048], [0.578, 10.146, 13.571], [3.811, 10.729, 7.089], [7.334, 6.698, 11.105], [7.427, 12.165, 7.551], [7.663, 1.817, 5.738], [4.294, 2.413, 2.917], [10.027, 10.229, 13.01], [10.536, 7.516, 3.211], [0.196, 12.218, 6.364], [11.664, 13.535, 7.292], [13.955, 2.099, 5.491], [4.76, 8.459, 14.187], [7.252, 8.694, 7.705], [1.37, 5.099, 8.257], [4.156, 6.908, 7.323], [1.651, 2.995, 11.72], [4.93, 7.881, 4.178], [7.876, 0.818, 2.075], [2.252, 4.923, 4.441], [6.377, 10.488, 11.739], [7.122, 5.22, 5.55]], "Te": [[10.98, 5.876, 13.682], [7.58, 6.055, 1.595], [5.003, 0.725, 13.578], [2.656, 1.364, 8.086], [12.268, 13.033, 13.717], [10.573, 6.767, 8.607], [4.995, 13.802, 4.865], [2.809, 12.339, 10.765], [0.636, 6.331, 13.918], [10.768, 4.293, 5.428], [10.562, 2.19, 0.296], [12.905, 8.391, 11.305], [11.201, 9.995, 6.788], [9.635, 12.619, 10.608], [0.338, 8.502, 7.996], [0.111, 12.642, 2.26], [4.363, 5.074, 13.493], [2.715, 7.816, 11.046], [13.619, 8.682, 4.011], [7.407, 10.415, 3.165], [13.397, 4.768, 2.539], [12.592, 3.478, 9.457], [1.538, 2.12, 1.1]]}}, "run_times": ["melt and quench on a learned NEP in LAMMPS, and an anneal on PET-MAD-S 1.6, 6 runs (95 to 102 atoms): 951 to 1,227 s each on 4 vCPUs (AMD EPYC).", "r²SCAN+rVV10 relaxation in VASP, 6 runs (95 to 102 atoms): 490 to 1,128 s each on 16 vCPUs (AMD EPYC, Intel Xeon).", "r²SCAN response to a field in VASP, with no result: 123 s on 16 vCPUs (AMD EPYC).", "r²SCAN+rVV10 elastic constants in VASP, 6 runs (95 to 102 atoms): 534 to 1,302 s each on 16 vCPUs (AMD EPYC, Intel Xeon).", "HSE06 levels in VASP, 4 runs (95 to 102 atoms): 122 to 263 s each on 16 vCPUs (AMD EPYC, Intel Xeon).", "r²SCAN optical spectrum in VASP, 4 runs (95 to 102 atoms): 539 to 700 s each on 16 vCPUs (AMD EPYC).", "r²SCAN response to a field in VASP, 3 runs (98 to 102 atoms): 1,342 to 2,878 s each on 16 vCPUs (AMD EPYC, Intel Xeon).", "r²SCAN+rVV10 force constants in VASP, 3 runs (98 to 102 atoms): 547 to 725 s each on 16 vCPUs (AMD EPYC)."]}